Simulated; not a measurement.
{"formula": "Mn3Zn", "space_group": "P4/mmm", "property": "Bader charges", "method": {"name": "r²SCAN, with Bader's analysis of the density", "program": "our DFT code", "known_error": "In our tests on over 100 crystals, our DFT code's and VASP's mean charges of an element differed by 0.01 e in the median, and by about 0.3 e at most, in perchlorates, where our DFT code's match a calculation with all the electrons."}, "notes": ["Sites are numbered by element in the order of the structure's list, and are given only where an element's atoms differ by 0.05 e or more.", "A Bader charge is not an oxidation state: in a salt it's usually smaller, and in an alloy it also counts how the atoms share the space.", "Our own script averages the atoms' charges, and gives any maximum of the density on a bond between two like atoms of a non-metal or metalloid to those atoms.", "Electrons between the atoms, as in an electride, count as an atom's unless the density has a maximum there.", "The remaining notes are on the crystal's structure and ground state.", "A non-collinear magnetic order, of which none was calculated, may be lower.", "r²SCAN can give a metal moments that are too large, or that the real one lacks, and can choose the wrong order.", "r²SCAN's large moments on Mn made several metals' volumes over 5% too large in our tests."], "caution": "The crystal's structure or ground state is in some doubt; see the notes after the results.", "structure": {"cell": {"a": 3.094, "c": 6.058}, "sites": [["Mn", "1a", 0, 0, 0], ["Mn", "2h", 0.5, 0.5, 0.2509], ["Zn", "1b", 0, 0, 0.5]], "relaxed_in": "r²SCAN", "starting_structure": "a calculated one from the Alexandria database"}, "values": {"mean_charges_e": {"Mn": 0.16, "Zn": -0.47}, "charges_of_unlike_sites_e": {"Mn1": 0.02, "Mn2": 0.23}, "mean_basin_volumes_Å3": {"Mn": 14.1, "Zn": 15.6}}, "ground_state": {"method": "r²SCAN", "program": "our DFT code", "energy_above_hull_meV_per_atom": 5, "magnetic_order": "ferrimagnetic"}, "notes_on_the_results": {"notes": ["The remaining notes are on the crystal's structure and ground state.", "The crystal's relaxation moved far from the starting structure.", "The crystal's relaxation began in space group Pmmm with 4 atoms in the primitive cell, and ended within 0.03 Å of the higher symmetry of space group P4/mmm."]}, "run_times": {"this_property": ["Our DFT code, r²SCAN single point with Bader charges (4 atoms, 3,584 k-points, spin-polarised): 1.8 min on 4 vCPUs (Intel Xeon)."]}}